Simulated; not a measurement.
{"formula": "Y3Ni3Al8", "space_group": "C2/m", "property": "plasma frequency and Fermi velocity", "method": {"name": "r²SCAN", "program": "The DFT code and BoltzTraP2 26.3.1", "known_error": "In our tests on 28 metals, its plasma frequencies missed the measured ones by 13% in the median and were mostly too high, most of all in the magnets Fe and FeSn, at 1.7 and 2.6 times the measured."}, "notes": ["BoltzTraP2 interpolated the bands from 1690 irreducible k-points. The sums over the Fermi surface are at 300 K, without spin–orbit coupling. The plasma frequency is Drude's, unscreened. All electrons are taken to have one mean free path λ, which isn't calculated. Correlations that make electrons heavier are left out."], "values": {"plasma_frequency_eV": 2.93, "rms_fermi_velocity_1e5_m_per_s": 3.78, "resistivity_times_mean_free_path_1e-16_ohm_m2": 23.2, "lowest_plasma_frequency_eV": 2.41, "highest_plasma_frequency_eV": 3.67, "resistivity_times_mean_free_path_along_best_axis_1e-16_ohm_m2": 14.8, "resistivity_times_mean_free_path_along_worst_axis_1e-16_ohm_m2": 34.1}, "structure": {"cell": {"a": 15.432, "b": 4.312, "c": 8.821, "beta": 124.69}, "sites": [["Y", "2a", 0, 0, 0], ["Y", "4i", 0.2839, 0, 0.2899], ["Ni", "2c", 0, 0, 0.5], ["Ni", "4i", 0.3481, 0, 0.9979], ["Al", "4i", 0.13, 0, 0.4262], ["Al", "4i", 0.1504, 0, 0.867], ["Al", "4i", 0.3501, 0, 0.7257], ["Al", "4i", 0.491, 0, 0.3241]], "relaxed_in": "r²SCAN", "starting_structure": "a calculated one from the Alexandria database"}, "ground_state": {"method": "r²SCAN", "program": "dft", "energy_above_hull_meV_per_atom": 96, "magnetic_order": "none"}, "notes_on_the_results": {"notes": ["The plasma frequency is 3.67 eV along b, 2.54 normal to the ab plane and 2.41 along a, with a root mean square of 2.93. On their own k-mesh, these sums have 0.40 states per eV and atom at the Fermi level.", "The resistivity times λ is 14.8 × 10⁻¹⁶ Ω m² along b, 30.8 at 21° from the normal to the ab plane and 34.1 at 2° from [10−1], with a harmonic mean of 23.2."]}, "run_times": {"this_property": ["r²SCAN single point with band energies, 8 runs (14 atoms, 189 k-points): from 11 s (bands at 95 k-points) to 26 s (bands at 320 k-points) on 16 vCPUs (AMD EPYC), summing to 2.6 min.", "BoltzTraP2, band interpolation and Boltzmann transport, 4 runs (14 atoms): from 2 s (6 bands, 95 irreducible k-points) to 12 s (7 bands, 1,690 irreducible k-points) on 4 vCPUs (Intel Xeon), summing to 20 s.", "Together these used 43 vCPU-minutes."]}}